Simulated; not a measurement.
{"formula": "NiSiTe", "space_group": "Pca2_1", "property": "optical response and colour of a metal", "method": {"name": "r²SCAN", "program": "dft", "known_error": "In our tests on 21 metals, its reflectance near 633 nm missed the measured one by 4 percentage points in the median, but by 19 to 28 in copper, TiN and AuAl₂, and in an earlier test by 38 in VN."}, "notes": ["The spectrum is that of independent particles, without local fields or spin–orbit coupling. The free electrons' damping isn't calculated, but taken as 0.1 eV. The transitions between bands are smeared by 0.1 eV, and their lifetimes, which would smooth peaks and dips, are left out.", "A reflectance is a flat surface's at normal incidence, and the colour is that of its mirror reflection in daylight. They and ε are means over polarisations. The film is free-standing and has that mean ε, and the sunlight is AM1.5G. The sphere is far smaller than the wavelength, and a value for a range is a mean over photon energy."], "caution": "Some of these results are doubtful; see the notes after them.", "structure": {"cell": {"a": 5.945, "b": 6, "c": 5.943}, "sites": [["Ni", "4a", 0.018, 0.2263, 0], ["Si", "4a", 0.1302, 0.1108, 0.364], ["Te", "4a", 0.1222, 0.6376, 0.1175]], "relaxed_in": "r²SCAN", "starting_structure": "a guess, made by putting other elements into a known structure and scaling its cell"}, "values": {"unscreened_plasma_energy_of_free_electrons_eV": null, "polarisation_of_plasmon_and_onset": "none, as they are those of the mean ε", "lowest_plasmon_eV": null, "interband_onset_eV": null, "reflectance_percent": {"450 nm": 61, "550 nm": 60, "633 nm": 59, "650 nm": 59}, "permittivity_at_633_nm": {"ε1": 18, "ε2": 37}, "interband_ε2": {"0.5 eV": 7.5, "0.75 eV": 8.0, "1 eV": 20, "1.25 eV": 28, "1.5 eV": 34, "2 eV": 37, "3 eV": 28, "5 eV": 9.2}, "colour_CIELAB": {"L*": 82, "a*": 0, "b*": -2, "C*": 2}, "sunlight_absorbed_by_an_opaque_piece_percent": 42, "daylight_through_a_10_nm_film_percent": 11, "width_of_hyperbolic_range_eV": 0.0, "absorption_of_a_small_sphere_in_water_um2_per_um3": {"400 to 700 nm": 7.3, "700 to 1350 nm": 1.9}, "mean_interband_ε2_from_800_to_2500_nm": 20}, "ground_state": {"method": "r²SCAN", "program": "dft", "energy_above_hull_meV_per_atom": 220, "magnetic_order": "none"}, "notes_on_the_results": {"notes": ["In this method it is a semimetal, whose few free carriers depend on how the Fermi level is smeared. Their plasma energy comes out about 1.5 eV (1.6 along a, 1.4 along b and 1.4 along c), which is too rough to count as a value, and the plasmon gets none either.", "Up to 8 eV, the mean ε₂ of the transitions between bands has a local peak of 37 at 2.0 eV. It is already over 1 at 0.3 eV, the lowest energy that is looked at, so no onset is given.", "At 633 nm, depending on the polarisation, it reflects 58% along a, 60% along b and 59% along c, a contrast of 3 points by the unrounded values.", "The absorption of a small sphere of it in water has no strong, clear peak between 0.5 and 5 eV, but rises to 55 μm² per μm³ by 5 eV. The sphere's plasmon needs ε₁ near −3.5 and a small ε₂.", "From 2.58 eV to 2.81 eV, ε₁ is negative for one polarisation and positive for another. But to count as hyperbolic it has to be larger in size than ε₂ in both, and no such range is 0.05 eV wide. Within that stretch it comes nearest at 2.69 eV, where ε is −2.0 + 35i along a, −1.0 + 29i along b and 1.6 + 32i along c.", "The remaining notes are on the crystal's structure and ground state.", "Another structure of this formula, one built by analogy with a form of PtSiTe, in space group Pbca, lies 84 meV per atom below the crystal."]}, "run_times": {"this_property": ["r²SCAN single point with independent-particle optics (12 atoms, 250 k-points, 83 empty bands): 66 min on 4 vCPUs (AMD EPYC)."]}}